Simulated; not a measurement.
{"formula": "HgZnF5", "space_group": "C2/c", "property": "orbital make-up of the electronic states", "method": {"name": "r²SCAN, with Löwdin's projections of the states", "program": "our DFT code", "known_error": "In our tests on 61 crystals, our DFT code and VASP agreed within 0.05 eV on a centre and 1 point on a share nine times in ten, but another choice of orbitals often changes a share by 10 to 60% of itself, and typically moves a centre by 0.1 eV, or by 0.3 for an early metal's d and 0.7 for a metal's p."}, "notes": ["Our DFT code projects the states on free atoms' orbitals, made orthogonal by Löwdin's method, and our own script averages over energy, so counts and shares are approximate.", "A shell's centre is the mean energy of the middle 80% of its filled states, over all its element's atoms, and its marks are the means around their 10% and 90% points. Its count includes its share of the bonds, so a formally empty shell has one too.", "What a shell has below the lowest energy that is counted, as in the 2s bands of N, O and F, is left out, so its count can be short.", "In our tests against measurement (in arXiv:1505.05245 and arXiv:2007.11150), r²SCAN put the d states of Zn and Cd 1.6 to 3.2 eV too high.", "Energies are from the Fermi level, and states are counted down to −12 eV, or −17 for Hg 5d and Zn 3d. A shell may have gaps between its marks, so its centre is a mean and needn't be a level. Weight in a distant band can pull a mark far out, and the centre too.", "Densities of states are of both spins, and are converged to about 5%, except beside narrow peaks and in dips. Those at the Fermi level are averaged over about 0.1 eV, so beside a steep edge they take in its tail.", "The rest of the states lies in shells that aren't named, such as most elements' outer s, or in no orbital, as between the atoms. Most metals' empty p shells aren't projected on, so their neighbours' counts and shares take in part of that weight.", "These states are calculated without spin–orbit coupling, which would split Hg 5d."], "caution": "The crystal's structure or ground state is in some doubt; see the notes after the results.", "values": {"filled_shells": {"Hg 5d": {"electrons_per_atom": 9.6, "centre_eV": -4.44, "lower_mark_eV": -6.1, "upper_mark_eV": -1.4}, "Zn 3d": {"electrons_per_atom": 9.8, "centre_eV": -3.9, "lower_mark_eV": -5.4, "upper_mark_eV": -1.5}, "F 2p": {"electrons_per_atom": 5.7, "centre_eV": -2.55, "lower_mark_eV": -5.4, "upper_mark_eV": -1.0}}, "states_at_the_fermi_level_per_eV_per_atom": 0.36, "mean_states_per_eV_per_atom_in_ranges_from_the_fermi_level": {"−1.5 to 0 eV": 0.88, "−0.3 to 0 eV": 0.49, "0 to 0.3 eV": 0.31, "0 to 1.5 eV": 0.096}, "shares_at_the_fermi_level_percent": {"F 2p": 62, "Hg 5d": 21, "Zn 3d": 14, "the rest": 2}, "states_at_the_fermi_level_per_eV_per_atom_of_its_element": {"Hg 5d": 0.53, "Zn 3d": 0.36, "F 2p": 0.31}}, "structure": {"cell": {"a": 8.839, "b": 6.485, "c": 7.648, "beta": 115.69}, "sites": [["Hg", "4e", 0, 0.4511, 0.25], ["Zn", "4a", 0, 0, 0], ["F", "4e", 0, 0.0857, 0.25], ["F", "8f", 0.0221, 0.296, 0.9686], ["F", "8f", 0.2424, 0.0409, 0.629]], "relaxed_in": "r²SCAN", "starting_structure": "a calculated one from the Alexandria database"}, "ground_state": {"method": "r²SCAN", "program": "our DFT code", "energy_above_hull_meV_per_atom": 37, "magnetic_order": "none"}, "notes_on_the_results": {"notes": ["Within 1.5 eV of the Fermi level the density of states, per eV and atom and averaged over about 0.1 eV, is highest (2.29) at −1.35 eV. It stays above half of that from −2.48 to −1.18 eV, which reaches beyond those 1.5 eV. Within 1.5 eV of the Fermi level it is lowest (0.000) at the upper end of that range.", "The remaining notes are on the crystal's structure and ground state.", "By the formula's charges, there are holes on its Hg or its anions, which r²SCAN may spread too far. So the real crystal may have moments or a gap, as most other salts with such holes do in our calculations."]}, "run_times": {"this_property": ["Our DFT code, r²SCAN single point with density of states (14 atoms, 245 k-points, 1,690-point k-mesh for the density of states): 50 s on 16 vCPUs (Intel Xeon)."]}}